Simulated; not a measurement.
{"formula": "TiPt", "space_group": "Pmma", "property": "relaxed structure and ground state", "method": {"name": "BEEF-vdW", "program": "VASP 6.6.1", "in_general": "The crystal is relaxed with density functional theory in VASP, a plane-wave PAW code, using BEEF-vdW, a nonlocal van der Waals functional that was trained on molecules, solids and surfaces, with spin. DFT starts from a learned potential's guess (PET-MAD or PET-OMat) where that lies near the starting structure, and from the starting structure too where the guess goes far. A few collinear magnetic orders are tried wherever a moment survives, and the relaxation keeps the starting symmetry unless such an order lowers it. All this is at 0 K, for perfectly ordered crystals, without zero-point energy, spin–orbit coupling or a Hubbard U. VASP gives the energies, forces and stresses, and our own optimiser moves the atoms and the cell, with the stress corrected for the finite cutoff."}, "values": {"volume_Å3_per_atom": 15.82, "density_g_per_cm3": 12.75, "formation_energy_eV_per_atom": -0.876, "band_gap_eV": 0.0, "magnetic_order": "none"}, "structure": {"cell": {"a": 4.647, "b": 2.787, "c": 4.888}, "sites": [["Ti", "2e", 0.25, 0, 0.1979], ["Pt", "2f", 0.25, 0.5, 0.6897]], "relaxed_in": "BEEF-vdW", "starting_structure": "a calculated one from the Materials Project", "before_relaxation": {"space_group": "Pmma", "cell": {"a": 4.6, "b": 2.768, "c": 4.85}, "sites": [["Ti", "2e", 0.25, 0, 0.1988], ["Pt", "2f", 0.25, 0.5, 0.6878]]}}, "notes_on_the_results": {"notes": ["Relaxed TiPt: space group Pmma, 4 atoms in the primitive cell, 15.82 Å³ per atom, 12.75 g/cm³", "Neighbours: Ti has 8 Pt (4 at 2.76, 2 at 2.78 and 2 at 2.85 Å) and 4 Ti (2 at 2.79 and 2 at 3.02 Å) [anticuboctahedron]. Pt has 8 Ti (4 at 2.76, 2 at 2.78 and 2 at 2.85 Å) and 4 Pt (2 at 2.79 and 2 at 2.97 Å) [anticuboctahedron].", "Formation energy: −0.876 eV per atom, from hcp Ti (space group P6_3/mmc) and fcc Pt (space group Fm-3m, ferromagnetic in BEEF-vdW, unlike the real metal).", "Magnetism: no moments. No lower state came from starting with parallel or opposed spins. The first, coarse run had moments, which died in the relaxation.", "Band gap (BEEF-vdW): none, so it is a metal. The density of states at the Fermi level, averaged over about 0.1 eV, is 1.08 per eV per atom."]}, "run_times": {"this_calculation": ["VASP, BEEF-vdW single point, 9 runs (light settings): from 34 s (4 atoms, 360 k-points) to 2.1 min (8 atoms, 192 k-points, spin-polarised) on 16 vCPUs, summing to 9.8 min.", "The learned potential PET-OMat, finite-difference Hessian to precondition DFT's relaxation, 3 runs (4 atoms): 8 to 10 s each on 4 vCPUs (AMD EPYC), summing to 28 s.", "VASP, BEEF-vdW relaxation, 3 runs (4 atoms): from 4.2 min (320 k-points, spin-polarised, 4 steps) to 6.8 min (1,664 k-points, 3 steps) on 16 vCPUs (AMD EPYC), summing to 16 min.", "VASP, BEEF-vdW single point with band energies (4 atoms, 672 k-points, bands at 307 k-points): 2.4 min on 16 vCPUs (AMD EPYC).", "Together these used 7.6 vCPU-hours."]}}